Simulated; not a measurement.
{"formula": "Al5P3Se3", "space_group": "Pmm2", "property": "Pockels effect", "method": {"name": "r²SCAN perturbation theory for χ⁽²⁾, the Raman tensors, the Born charges and the vibrations at Γ, in a clamped cell at 0 K and at low optical frequency", "program": "The DFT code, with our own scripts for combining those by Veithen, Gonze and Ghosez's formula", "known_error": "In our tests on three crystals whose gaps in r²SCAN are under 1.5 eV, CdSe's r was 0.9 times the measured one, GaAs's 1.4 times, and CuCl's had the wrong sign."}, "notes": ["r is in Voigt's notation, with x, y and z along a, b and c. Symmetry gives the entries that aren't listed, and all change sign in the inverted crystal.", "Each largest value is over all polarisations of the light and directions of the field. The field's sense, which isn't given, is the one that makes r positive, and its parts' signs follow that.", "A field E changes the refractive index n by −n³rE/2.", "The remaining notes are on the crystal's structure and ground state.", "The gap in r²SCAN is typically 20 to 30% too narrow, by our tests."], "values": {"largest_r_pm_per_V": 1.4, "largest_n3r_pm_per_V": 22.5, "largest_n3r_over_the_permittivity_along_the_field_pm_per_V": 2.45, "of_the_largest_r": {"light_polarised": "at θ = 49° from z and φ = 0° from x", "field": "at θ = 59° from z and φ = 0° from x", "electrons_part_pm_per_V": 1.61, "ions_part_pm_per_V": -0.22, "clamped_permittivity_along_the_field": 9.25, "vibrations_that_give_most": [{"frequency_cm-1": 57, "part_pm_per_V": 0.3, "kinetic_energy": "86% on Se"}, {"frequency_cm-1": 291, "part_pm_per_V": -0.21, "kinetic_energy": "73% on Al and 26% on Se"}, {"frequency_cm-1": 433, "part_pm_per_V": -0.21, "kinetic_energy": "53% on Al and 47% on P"}]}, "r_pm_per_V": {"r51": 1.21, "r23": -1.14, "r42": -1.14, "r13": 0.95, "r33": 0.41}, "electrons_parts_pm_per_V": {"r51": 1.34, "r23": -1.55, "r42": -1.55, "r13": 1.34, "r33": 0.38}, "ions_parts_pm_per_V": {"r51": -0.13, "r23": 0.41, "r42": 0.42, "r13": -0.39, "r33": 0.03}, "refractive_indices_for_light_polarised": {"along a": 2.526, "along b": 2.526, "along c": 2.523}}, "structure": {"cell": {"a": 3.866, "b": 11.598, "c": 5.53}, "sites": [["Al", "1a", 0, 0, 0], ["Al", "2g", 0, 0.3379, 0.0051], ["Al", "2h", 0.5, 0.1642, 0.4965], ["P", "1c", 0.5, 0, 0.7499], ["P", "2g", 0, 0.1679, 0.2482], ["Se", "1b", 0, 0.5, 0.2512], ["Se", "2h", 0.5, 0.3387, 0.7344]], "relaxed_in": "r²SCAN", "starting_structure": "a calculated one, made by putting other elements into a structure from the Materials Project or the Crystallography Open Database and relaxing it with the learned potential PET-OMat"}, "ground_state": {"method": "r²SCAN", "program": "dft", "energy_above_hull_meV_per_atom": 5, "magnetic_order": "none"}, "notes_on_the_results": {"notes": ["The electrons' response keeps r²SCAN's own gap, which is about 1.2 eV on its k-mesh, though a mesh can miss the band edges. The cell is clamped, as above its acoustic resonances, so the part that a piezoelectric strain adds is left out.", "The product n³r is largest for about the same light and field as r.", "The ratio of n³r to the clamped permittivity along the field is largest for about the same light and field as r."]}, "run_times": {"this_property": ["r²SCAN DFPT Raman tensors and χ⁽²⁾ with their ground state (11 atoms, 48 k-points, 432-point k-mesh for the density and further k-points of its own for the field's response): 4.6 min on 16 vCPUs (Intel Xeon).", "r²SCAN DFPT Γ-point phonons, permittivity and Born charges with their ground state (11 atoms, 100 k-points, further k-points of its own for the field's response): 54 s on 16 vCPUs (AMD EPYC).", "Together these used 89 vCPU-minutes."]}}